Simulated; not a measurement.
{"formula": "Ru2TiGa", "space_group": "P4/mmm", "property": "Bader charges", "method": {"name": "r²SCAN, with Bader's analysis of the density", "program": "our DFT code", "known_error": "In our tests on over 100 crystals, our DFT code's and VASP's mean charges of an element differed by 0.01 e in the median, and by about 0.3 e at most, in perchlorates, where our DFT code's match a calculation with all the electrons."}, "notes": ["A Bader charge is not an oxidation state: in a salt it's usually smaller, and in an alloy it also counts how the atoms share the space.", "Our own script averages the atoms' charges, and gives any maximum of the density on a bond between two like atoms of a non-metal or metalloid to those atoms.", "Electrons between the atoms, as in an electride, count as an atom's unless the density has a maximum there."], "structure": {"cell": {"a": 4.239, "c": 3.082}, "sites": [["Ru", "2e", 0, 0.5, 0.5], ["Ti", "1a", 0, 0, 0], ["Ga", "1c", 0.5, 0.5, 0]], "relaxed_in": "r²SCAN", "starting_structure": "a calculated one from the Open Quantum Materials Database"}, "values": {"mean_charges_e": {"Ru": -0.9, "Ti": 1.46, "Ga": 0.33}, "mean_basin_volumes_Å3": {"Ru": 17.4, "Ti": 8.9, "Ga": 11.7}}, "ground_state": {"method": "r²SCAN", "program": "our DFT code", "energy_above_hull_meV_per_atom": 15, "magnetic_order": "none"}, "notes_on_the_results": {"notes": ["The remaining notes are on the crystal's structure and ground state.", "The crystal lies 15 meV per atom above another structure of this formula, one from the Materials Project in space group Fm-3m."]}, "run_times": {"this_property": ["Our DFT code, r²SCAN single point with Bader charges (4 atoms, 3,630 k-points): 16 s on 4 vCPUs (AMD EPYC)."]}}